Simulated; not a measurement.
{"formula": "Sr2CeThP4", "space_group": "P2/m", "property": "refractive index and optical absorption", "method": {"name": "r²SCAN+rVV10 by independent particles, moved to HSE06's gap, without excitons, local fields, phonons or spin–orbit coupling", "program": "dft", "known_error": "In our tests on 54 crystals with direct gaps over 1.2 eV, it missed the refractive index measured below the gap by 3% on average, while Abbe numbers were about a quarter too high, and absorption near the edge was often only half the measured."}, "notes": ["r²SCAN+rVV10 misplaces the f levels of Ce, so the transitions from or to them are unreliable.", "The onsets share the error of HSE06's gap. In our three tests on gaps that end in an empty f level, HSE06 without spin–orbit coupling lay 0 to 1.1 eV above the measured optical gap.", "Coordinates of k are in the reciprocal axes of the conventional cell.", "The remaining notes are on the crystal's structure and ground state.", "r²SCAN leaves the 4f electron of trivalent Ce at the Fermi level, which can make an insulator a metal. A partly filled 4f shell has several states in r²SCAN, and a calculation can end in one that is up to 0.1 eV per atom above the lowest."], "caution": "The crystal's structure or ground state is in some doubt; see the notes after the results.", "values": {"refractive_index_at_long_wavelengths": 3.49, "electronic_permittivity": 12.2, "refractive_index_at_589_nm": 3.09, "refractive_index_at_589_nm_by_polarisation": {"at 3° from a": 3.03, "along b": 3.16, "nearly perpendicular to the ab plane": 3.1}, "birefringence_at_long_wavelengths": 0.387, "birefringence_at_589_nm": 0.13, "abbe_number": null, "onset_of_direct_absorption_at_1_per_μm_eV": 1.14, "onset_above_band_gap_eV": 0.12, "onset_of_direct_absorption_at_10_per_μm_eV": 1.31, "direct_absorption_at_589_nm_per_μm": 30, "efficiency_of_an_ideal_solar_cell_0.5_μm_thick_by_direct_absorption_percent": 28.9}, "structure": {"cell": {"a": 7.326, "b": 4.232, "c": 7.382, "beta": 109.34}, "sites": [["Sr", "1a", 0, 0, 0], ["Sr", "1e", 0.5, 0.5, 0], ["Ce", "1f", 0, 0.5, 0.5], ["Th", "1g", 0.5, 0, 0.5], ["P", "2m", 0.2366, 0, 0.7203], ["P", "2n", 0.2555, 0.5, 0.2762]], "relaxed_in": "r²SCAN+rVV10", "starting_structure": "a calculated one from the Alexandria database"}, "ground_state": {"method": "r²SCAN+rVV10", "program": "dft", "energy_above_hull_meV_per_atom": 2, "magnetic_order": "none"}, "notes_on_the_results": {"notes": ["Every transition is moved up by 0.20 eV, which makes the least direct gap 1.03 eV, as in HSE06. That is also its band gap, to within 0.02 eV.", "The transition across r²SCAN+rVV10's least direct gap, at a point near k = (0.06, 0, −0.06), is weak: its Kane energy 2|p|²/m is 0.04 eV, as a mean over polarisations. The first transition at that point whose mean Kane energy is 1 eV or more lies 0.27 eV higher.", "Some polarisation reaches 1 per μm at 1.10 eV, and at 1.21 eV all of them do, a spread of 0.10 eV. The first polarisation lies along b and the last at 5° from c, 90° apart.", "Up to 8 eV, the mean ε₂, smoothed by 0.1 eV, has peaks of 14 at 1.6 eV, 7.6 at 4.0 eV and 9.5 at 6.2 eV.", "Light of 589 nm lies above the direct gap, so the index there is the real part of a complex one, which we haven't tested and which can change fast with the wavelength. The mean index doesn't rise from 656 nm to 486, where it is 2.98 and 2.82, so it has no Abbe number.", "Sunlight (AM1.5G) offers 47.1 mA/cm² above the band gap of 1.02 eV, of which a film 500 nm thick on a mirror, with no reflection at its front, absorbs 43.1. With only the radiative loss of a perfect absorber with that gap, a film's efficiency would be 28.9%.", "Spin–orbit coupling, which is left out, narrows the band gap by 0.05 eV, but hardly changes the least direct one.", "The remaining notes are on the crystal's structure and ground state.", "At its size, the gap in r²SCAN+rVV10 is typically 20 to 40% too narrow, by our tests, and can be under half the real one.", "Its Ce comes out tetravalent, with no moment, which is doubtful in a compound without N, O, F or Cl: in our tests Ce was trivalent in all 30 such compounds that had a gap and a measured structure, though most of their formulas ask for that. So the real crystal, if it exists, may have moments on Ce, and then a narrower gap or none, whatever the method's usual error."]}, "run_times": {"this_property": ["HSE06 single point with band energies (8 atoms, 80 k-points, bands at 8 k-points): 6.1 min on 16 vCPUs (Intel Xeon).", "r²SCAN+rVV10 single point with independent-particle optics (8 atoms, 144 k-points, 72-point k-mesh for the optics, 106 bands, k·p interpolation between the k-points): 78 s on 4 vCPUs (AMD EPYC).", "r²SCAN+rVV10 single point with independent-particle optics (8 atoms, 144 k-points, 1 k-point for the optics, 47 empty bands): 34 s on 4 vCPUs (AMD EPYC).", "Together these used 1.7 vCPU-hours."]}}